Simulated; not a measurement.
{"formula": "Ti(PO4)F", "space_group": "C2/c", "property": "spin–orbit splittings at the band edges", "method": {"name": "r²SCAN with spin–orbit coupling", "program": "dft", "known_error": "In our tests on 11 semiconductors with no atom heavier than tellurium, r²SCAN's split-off energies were typically 5% under the measured ones (in Carrier and Wei, arXiv:cond-mat/0403409), while its gaps are usually too narrow, and its spin splittings have had only one test against measurement (Sakano et al., arXiv:1205.3005)."}, "notes": ["The bands, and so the gap, were made self-consistent with spin–orbit coupling, with no atom moved.", "The crystal has an inversion, which with time reversal keeps every level twofold, so no band's spins are split.", "Coordinates of k are in the reciprocal axes of the conventional cell.", "The remaining notes are on the crystal's structure and ground state.", "In a wide-gap oxide of Ti, V, Nb, Ta, Mo or W, the gap in r²SCAN is typically 0 to 15% below the measured edge of absorption, by our tests."], "structure": {"cell": {"a": 7.334, "b": 7.122, "c": 7.317, "beta": 118.73}, "sites": [["Ti", "4c", 0.25, 0.25, 0], ["P", "4e", 0, 0.1286, 0.25], ["O", "8f", 0.1034, 0.2539, 0.1567], ["O", "8f", 0.1644, 0.0027, 0.4199], ["F", "4e", 0, 0.6684, 0.25]], "relaxed_in": "r²SCAN", "starting_structure": "a calculated one from the Materials Project"}, "values": {"r²SCAN_gap_without_the_coupling_eV": 3.02, "r²SCAN_gap_with_the_coupling_eV": 3.02, "valence_top_at": "Γ", "conduction_bottom_at": "zone-boundary point k = (0.5, 0.5, −0.5)", "valence_spin_splitting_meV": 0, "valence_spin_splitting_coefficient_α_eV_Å": 0, "conduction_spin_splitting_meV": 0, "conduction_spin_splitting_coefficient_α_eV_Å": 0}, "ground_state": {"method": "r²SCAN", "program": "dft", "energy_above_hull_meV_per_atom": 0, "magnetic_order": "none"}, "notes_on_the_results": {"notes": ["Without the coupling, neither edge is a threefold level that lies clear of the other bands, so no split-off energy is given.", "The remaining notes are on the crystal's structure and ground state.", "The crystal's relaxation began in space group P-1 with 14 atoms in the primitive cell, and ended within 0.03 Å of the higher symmetry of space group C2/c."]}, "run_times": {"this_property": ["r²SCAN+SOC single point with band energies (14 atoms, 72 k-points, with a search for the band edges over many further k-points): 12 s on 16 vCPUs (AMD EPYC)."]}}